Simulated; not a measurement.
{"formula": "TiAg", "space_group": "P4/nmm", "property": "relaxed structure and formation energy", "method": {"name": "r²SCAN", "program": "dft", "known_error": "On alloys and other crystals with few anions or none in our tests, it missed measured formation enthalpies by 0.05 eV per atom and volumes by 1.5% on average."}, "notes": ["A learned potential took the relaxation's first steps, and DFT finished it. No distortion of lower symmetry was looked for, except any that an order of spins or orbitals brings, so the crystal may be unstable against one.", "The hull is built from a list of measured and predicted phases of these elements, in the same method. Most of those were relaxed by a learned potential and then loosely by DFT, which in a few left the potential's cell as it was.", "In our tests the cohesive energies of 22 transition metals missed by 0.4 eV per atom on average, and a compound carries its elements' errors in proportion.", "The states at the Fermi level are averaged over about 0.1 eV.", "The formation energy is relative to ω-Ti (lower in r²SCAN than its usual form) and fcc Ag."], "values": {"formation_energy_eV_per_atom": -0.054, "energy_above_hull_meV_per_atom": 0, "cohesive_energy_eV_per_atom": 3.83, "band_gap_eV": 0.0, "states_at_fermi_level_per_eV_per_atom": 0.33, "unenhanced_sommerfeld_coefficient_mJ_per_K2_per_mol_of_atoms": 0.78, "density_g_per_cm3": 7.55, "volume_Å3_per_atom": 17.13, "magnetic_order": "none", "dimensions_of_bonding": 3, "is_polar": false, "nearest_neighbours_Å": {"Ti–Ti": 2.79, "Ag–Ag": 2.9}, "neighbours": {"Ti": "8 Ti (4 at 2.79 and 4 at 2.90 Å) and 4 Ag at 2.93 Å [cuboctahedron]", "Ag": "8 Ag (4 at 2.90 and 4 at 2.92 Å) and 4 Ti at 2.93 Å [cuboctahedron]"}, "lowest_mixture_of_other_formulas": [{"formula": "Ti4Ag3", "space_group": "I4/mmm", "share_of_atoms": 0.778, "formation_energy_eV_per_atom": -0.049, "structure_is_by_analogy": true}, {"formula": "TiAg3", "space_group": "P4/nmm", "share_of_atoms": 0.222, "formation_energy_eV_per_atom": -0.025, "structure_is_from": "Alexandria"}], "energy_above_that_mixture_meV_per_atom": -11}, "measured": ["The measured hardness is about 1.27 GPa, a Vickers hardness, by indentation (Morinaga et al., Journal of the Japan Institute of Metals and Materials, 1959).", "Measured: formation enthalpy -3.199 kJ/mol (powder, direct synthesis calorimetry).", "Measured: formation enthalpy -3.199 kJ/mol, or -0.01658 eV/atom (powder, direct synthesis calorimetry).", "Measured on TiAg (P4/mmm): volume 17.17 Å³/atom (diffraction)."], "structure": {"origin_choice": 2, "cell": {"a": 2.898, "c": 8.16}, "sites": [["Ti", "2c", 0.25, 0.25, 0.1158], ["Ag", "2c", 0.25, 0.25, 0.6274]], "relaxed_in": "r²SCAN", "before_relaxation": {"source": "a calculated one from the Materials Project", "space_group": "P4/nmm", "origin_choice": 2, "cell": {"a": 2.904, "c": 8.133}, "sites": [["Ti", "2c", 0.25, 0.25, 0.1165], ["Ag", "2c", 0.25, 0.25, 0.6267]]}}, "notes_on_the_results": {"notes": ["Learned potentials relaxed some other structures of this formula and put them higher, and DFT didn't calculate them. The nearest are in space groups Pmma and P4/mmm, and are estimated to lie about 135 and 150 meV per atom higher.", "The relaxed crystal is itself among the listed phases, one from the Materials Project, and the Materials Project or the COD lists a sample in its space group.", "No lower state came from starting with parallel spins."]}, "run_times": {"relaxation_and_ground_state": ["r²SCAN single point, 4 runs (4 atoms): from 4 s (432 k-points, light settings) to 20 s (432 k-points, spin-polarised, light settings) on 4 vCPUs (Intel Xeon), summing to 47 s.", "r²SCAN relaxation (4 atoms, 588 k-points, 5 steps): 25 s on 4 vCPUs (Intel Xeon).", "r²SCAN relaxation (4 atoms, 3,072 k-points, 5 steps): 30 s on 16 vCPUs (AMD EPYC).", "r²SCAN single point with band energies (4 atoms, 726 k-points, bands at 293 k-points): 13 s on 4 vCPUs (Intel Xeon).", "Together these used 14 vCPU-minutes."]}}